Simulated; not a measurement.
{"fragment": "cyclo[CH(SiI)CHCHCHCH]", "formula": "SiC5H5I", "face": "IrSi(011)", "about": "Part of a network of reactions for the thermal atomic layer deposition of IrSi on itself. The slab was cut from the crystal at rev-vdW-DF2's lattice (a = 5.556, b = 3.295, c = 6.265 Å), and is 7.4 Å thick, with its lowest 50% of atoms held and Si outermost. In rev-vdW-DF2 it had the lowest surface energy, by only 1 to 3%, of 38 endings of 9 low-index faces that aren't polar, each in its smallest cell, at chemical potentials midway between those of the film's equilibria with its two neighbouring solids. In rev-vdW-DF2's tests of this slab with Cl, CO and an adatom, a finer k-mesh than the energies' moved an energy of adsorption by up to 0.03 eV (1.6%), and more held layers by 0.07 eV (4.1%), where the percentages are of those energies' mean size.", "method": "Plane-wave PAW DFT. rev-vdW-DF2 made the structures and vibrations, from starts that learned potentials proposed, and r²SCAN+rVV10, optB88-vdW and RPBE are single points on those structures. optB88-vdW is close kin to rev-vdW-DF2, so their agreement shows little, and RPBE has no dispersion, so it binds large fragments too weakly. A star marks what is adsorbed. Each fragment is alone in its cell on a clean face, where a film that grows is crowded and rough. Energies are electronic, with no zero-point energy unless they say so. The slab is Ir48Si48, with its lowest 48 atoms held, in a cell of 1.57 nm² by 25 Å, with a dipole correction. Its k-mesh is 2×2 shifted for structures and 2×2 shifted for energies, which are extrapolated from a Gaussian smearing of 0.2 eV. Each energy had a search for lower electronic states. rev-vdW-DF2's also tested for a magnet, and the other methods have spin only where it found one. Free molecules and solids were relaxed in rev-vdW-DF2 too, in cells and meshes of their own, and each method has one cutoff for them and the slab. Atoms count as bonded within 1.22 times the sum of their covalent radii plus 0.1 Å, and hollows of different stacking aren't told apart. Wavenumbers are with the slab held still, so by the reduced mass the stretch of a bond to one of its atoms is too low, by up to about half where that atom is much the lighter.", "search": "The learned potential PET-MAD relaxed 112 starts, which were made by docking it at random sites. It then tried 96 changes to the lowest. Another learned potential relaxed 144 more starts. DFT relaxed 5 of the proposed structures.", "known_errors": ["Against 9 binding energies of H, O and small molecules on Ru, Rh and Ir, derived from measurements, the mean absolute error was 0.33 eV (29% of the mean size) in rev-vdW-DF2, 0.49 (43%) in r²SCAN+rVV10, 0.33 (29%) in optB88-vdW and 0.29 (25%) in RPBE. In rev-vdW-DF2, all of them were too strong. RPBE's error is mostly that of NH₃ and two alkanes, which it binds too weakly or not at all. In rev-vdW-DF2, 7 differences between them of over 0.2 eV (0.61 on average) were 25% off, and 100% had the right sign. So rev-vdW-DF2 missed our pass mark (0.2 eV and 25%, with differences under 50% off and 85% right in sign). Trends between faces are barely tested. No measured case had a halogen, a precursor or a large ligand, or was on Mo or a compound.", "A random 75 early fragments were searched again, about three times as hard and from another seed. In rev-vdW-DF2 that found a state over 0.1 eV lower (3% of a mean formation energy) in 6 of them, by at most 0.8 eV. The larger ones among them had had about 50 to 65 starts on PET-MAD, where later ones have 112."], "first_starts_that_became_something_else_on_PET-MAD": {"[I][Si]1[CH]2[CH][CH][CH][CH]21*": 14, "cyclo[CH(Si)CHCHCHCH]* + I*": 2, "cyclo[CCHCHCHCH]* + H* + I* + Si*": 2, "cyclo[CCH(SiH)CHCHCH]* + I*": 1, "others": 3}, "formation_energy_eV": {"reaction": "HI(g) + SiH4(g) + 5 CH4(g) → cyclo[CH(SiI)CHCHCHCH]* + 10 H2(g)", "rev-vdW-DF2": 2.44, "r²SCAN+rVV10": 2.74, "optB88-vdW": 2.73, "RPBE": 4.98, "range": "2.54 eV, 79% of their mean size (0.30 eV without RPBE)", "signs": "agree"}, "in_rev-vdW-DF2": {"bonded": "I to 1 Si; Si to 2 Ir; C to 1 Ir (×3); C to 1 Si", "bonds_to_the_slab_Å": {"I1–Si(s)": [2.83], "Si2–Ir(s)": [2.32, 2.34], "C5–Ir(s)": [2.45], "C7–Ir(s)": [2.29], "C9–Ir(s)": [2.17], "C11–Si(s)": [1.93]}, "own_bonds_Å": {"I1–Si2": 2.64, "Si2–C3": 1.91, "C3–C5": 1.51, "C5–C7": 1.4, "C7–C9": 1.48, "C3–C11": 1.56, "C9–C11": 1.54}, "bader_charge_e": 0.0, "bader_charges_e": {"I1": -0.39, "Si2": 1.69, "C3": -0.61, "C5": -0.09, "C7": -0.07, "C9": -0.08, "C11": -0.59}, "work_function_eV": {"clean": 4.95, "with_it": 4.37}, "d_band_centre_of_the_bonded_atoms_when_clean_eV": -2.11, "largest_move_of_a_slab_atom_Å": 0.31, "poses_and_their_eV_above_it_on_the_structures_mesh": [["I to 1 Si; Si to 2 Ir; C to 1 Ir (×3); C to 1 Si", 0.0], ["I to 1 Ir; Si to 2 Ir; C to 1 Si (×2); C to 1 Ir", 0.03], ["I to 1 Si; Si to 3 Ir and 2 Si; C to 1 Si (×2)", 0.09], ["I to 1 Si; Si to 2 Ir and 1 Si; C to 1 Si (×2)", 0.09]], "structure_Å": "I1 0.00 0.00 2.68; Si2 1.96 0.77 1.08; C3 3.07 1.84 2.21; H4 2.87 1.55 3.25; C5 2.77 3.30 2.02; H6 1.93 3.77 2.52; C7 3.93 4.00 1.64; H8 4.14 5.04 1.91; C9 5.06 3.07 1.41; H10 5.98 3.39 1.91; C11 4.58 1.66 1.84; H12 5.14 1.27 2.70; Si(s) -0.96 0.40 0.05; Ir(s) 1.01 1.57 -0.90; Ir(s) 2.98 -0.43 -0.62; Ir(s) 2.70 4.11 -0.30; Ir(s) 5.29 3.07 -0.75; Si(s) 5.01 0.77 0.18"}, "run_times": ["a search for a fragment's poses with the learned potential PET-MAD (108 atoms): 697 s on 16 vCPUs (Intel Xeon).", "relaxations with a learned potential, and not DFT (108 atoms): 23 s on one shared H100.", "rev-vdW-DF2 relaxation of a slab, 6 runs (96 to 108 atoms): 55 to 856 s each on 16 vCPUs (AMD EPYC, Intel Xeon).", "rev-vdW-DF2 single point on a slab, with a search for lower electronic states, 4 runs (96 to 108 atoms): 29 to 487 s each on 16 vCPUs (AMD EPYC).", "r²SCAN+rVV10 single point on a slab, with a search for lower electronic states, 2 runs (96 to 108 atoms): 116 to 292 s each on 16 vCPUs (AMD EPYC, Intel Xeon).", "optB88-vdW single point on a slab, with a search for lower electronic states, 2 runs (96 to 108 atoms): 31 to 47 s each on 16 vCPUs (AMD EPYC).", "RPBE single point on a slab, with a search for lower electronic states, 2 runs (96 to 108 atoms): 21 to 52 s each on 16 vCPUs (AMD EPYC, Intel Xeon).", "rev-vdW-DF2 force constants of an adsorbate by finite differences in the DFT code, 2 runs (108 atoms): 659 to 1,215 s each on 16 vCPUs (AMD EPYC, Intel Xeon)."]}